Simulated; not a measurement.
{"formula": "Sr2OsH6", "space_group": "Fm-3m", "property": "phonon spectrum", "method": {"name": "harmonic phonons by finite displacements in r²SCAN", "program": "The DFT code for the forces and phonopy 4.13 for the interpolation, with our own scripts for the force constants and sums", "known_error": "In our tests of r²SCAN on insulators without moments, the highest optical frequency at Γ, without any longitudinal shift, was typically 1.3% from the measured one (91 crystals) and the entropy at 298 K 1.2% (62), with nine in ten within about 6 and 4%, but one soft polar mode was 30% too low."}, "notes": ["The force constants are from frozen waves at 8 distinct wavevectors, on a superlattice that is at least 21 Å across.", "The LO–TO splitting is from Born charges and ε∞ found by perturbation theory with r²SCAN.", "The sums over the modes are given whether or not the crystal survives to each temperature, and leave out anharmonicity and thermal expansion.", "An instability between the calculated wavevectors could be missed, as could a weak one to a uniform strain.", "The Debye temperature is that of a Debye spectrum with the same mean frequency, and can lie far from the usual one, which rests on the sound waves.", "The dispersion's lines are in the reciprocal axes of the conventional cell, and run from Γ up to the wave that doubles the primitive cell. At ζ = 0 the longitudinal modes have their shift for that direction.", "The values leave out spin–orbit coupling.", "The remaining notes are on the crystal's structure and ground state.", "The gap in r²SCAN is typically 20 to 30% too narrow, by our tests.", "With spin–orbit coupling a gap in r²SCAN is usually too narrow, so it needn't be nearer the real one than the gap without."], "values": {"has_imaginary_modes": false, "highest_frequency_cm-1": 1909, "optical_frequencies_at_gamma_cm-1": [132, 132, 132, 137, 137, 137, 494, 494, 494, 792, 792, 792, 818, 818, 818, 860, 860, 860, 1613, 1613, 1613, 1876, 1876, 1909], "frequencies_at_zone_boundary_cm-1": {"L": [71, 71, 121, 121, 123, 136, 136, 143, 152, 511, 519, 519, 786, 786, 803, 814, 818, 818, 855, 855, 858, 1580, 1580, 1688, 1884, 1884, 1903], "X": [89, 89, 92, 97, 97, 137, 151, 151, 184, 508, 531, 531, 784, 784, 802, 814, 817, 817, 853, 855, 855, 1609, 1609, 1620, 1875, 1896, 1906]}, "dispersion_cm-1": {"(ζ, 0, 0)": {"ζ = 0": [0, 0, 0, 132, 132, 137, 137, 137, 198, 494, 494, 494, 792, 792, 792, 818, 818, 818, 860, 860, 860, 1613, 1613, 1667, 1876, 1876, 1909], "ζ = 1/2": [50, 50, 91, 117, 121, 121, 145, 145, 194, 501, 512, 512, 788, 788, 797, 816, 818, 818, 857, 858, 858, 1611, 1611, 1645, 1876, 1889, 1906], "ζ = 1": [89, 89, 92, 97, 97, 137, 151, 151, 184, 508, 531, 531, 784, 784, 802, 814, 817, 817, 853, 855, 855, 1609, 1609, 1620, 1875, 1896, 1906]}, "(ζ, ζ, 0)": {"ζ = 0": [0, 0, 0, 132, 132, 137, 137, 137, 198, 494, 494, 494, 792, 792, 792, 818, 818, 818, 860, 860, 860, 1613, 1613, 1667, 1876, 1876, 1909], "ζ = 1/2": [71, 74, 108, 115, 117, 129, 139, 146, 174, 514, 517, 518, 786, 792, 795, 815, 817, 818, 855, 856, 857, 1580, 1613, 1661, 1884, 1886, 1903], "ζ = 1": [89, 89, 92, 97, 97, 137, 151, 151, 184, 508, 531, 531, 784, 784, 802, 814, 817, 817, 853, 855, 855, 1609, 1609, 1620, 1875, 1896, 1906]}, "(ζ, ζ, ζ)": {"ζ = 0": [0, 0, 0, 132, 132, 137, 137, 137, 198, 494, 494, 494, 792, 792, 792, 818, 818, 818, 860, 860, 860, 1613, 1613, 1667, 1876, 1876, 1909], "ζ = 1/4": [47, 47, 75, 128, 128, 136, 136, 137, 184, 502, 506, 506, 789, 789, 798, 816, 818, 818, 858, 858, 859, 1597, 1597, 1678, 1880, 1880, 1906], "ζ = 1/2": [71, 71, 121, 121, 123, 136, 136, 143, 152, 511, 519, 519, 786, 786, 803, 814, 818, 818, 855, 855, 858, 1580, 1580, 1688, 1884, 1884, 1903]}}, "density_of_states": {"bin_width_cm-1": 100, "percent_of_modes": [9, 24, 0, 0, 0, 11, 0, 11, 23, 0, 0, 0, 0, 0, 0, 4, 8, 0, 7, 4]}, "mean_frequency_cm-1": 760, "mean_frequency_by_element_cm-1": {"Sr": 125, "Os": 129, "H": 1077}, "debye_temperature_of_the_mean_frequency_K": 1459, "widest_gap_cm-1": 720, "branch_groups": [{"branches": 9, "range_cm-1": [0, 198], "kinetic_energy_percent": {"Sr": 67, "Os": 33}}, {"branches": 3, "range_cm-1": [494, 531], "kinetic_energy_percent": {"H": 100}}, {"branches": 3, "range_cm-1": [784, 803], "kinetic_energy_percent": {"H": 100}}, {"branches": 3, "range_cm-1": [814, 818], "kinetic_energy_percent": {"H": 100}}, {"branches": 3, "range_cm-1": [853, 860], "kinetic_energy_percent": {"H": 99}}, {"branches": 3, "range_cm-1": [1580, 1688], "kinetic_energy_percent": {"H": 99}}, {"branches": 3, "range_cm-1": [1875, 1909], "kinetic_energy_percent": {"H": 100}}], "zero_point_energy_meV_per_atom": 141.4, "vibrational_free_energy_meV_per_atom": {"50 K": 141, "100 K": 139, "200 K": 131, "298 K": 118, "600 K": 52, "1000 K": -78}, "vibrational_entropy_J_per_K_mol_atoms": {"50 K": 1.7, "100 K": 5.3, "200 K": 10.8, "298 K": 15.2, "600 K": 25.9, "1000 K": 36.2}, "isochoric_heat_capacity_J_per_K_mol_atoms": {"50 K": 3.6, "100 K": 6.6, "200 K": 9.6, "298 K": 12.4, "600 K": 18.3, "1000 K": 21.7}, "isochoric_specific_heat_at_298_K_J_per_g_K": 0.301, "mean_on_site_force_constant_N_per_m": {"Sr": 89, "Os": 487, "H": 84}, "rms_displacement_along_one_axis_at_298_K_Å": {"Sr": 0.09, "Os": 0.074, "H": 0.158}, "rms_displacement_along_one_axis_at_0_K_Å": {"Sr": 0.041, "Os": 0.031, "H": 0.14}}, "structure": {"cell": {"a": 7.617}, "sites": [["Sr", "8c", 0.25, 0.25, 0.25], ["Os", "4a", 0, 0, 0], ["H", "24e", 0.2263, 0, 0]], "relaxed_in": "r²SCAN", "starting_structure": "a calculated one from the Materials Project"}, "ground_state": {"method": "r²SCAN", "program": "dft", "energy_above_hull_meV_per_atom": 0, "magnetic_order": "none"}, "notes_on_the_results": {"notes": ["The optical frequencies at Γ are without the shift of the longitudinal modes, which takes none above the highest.", "The zone's boundary is listed only where a wave doubles the cell. The softest mode there has 67% of its kinetic energy on Os and 31% on Sr, and moves the atoms mostly across the wavevector."]}, "run_times": {"this_property": ["r²SCAN single point, 5 runs (9 atoms, 256 k-points): 5 to 17 s each on 4 vCPUs (AMD EPYC), summing to 69 s.", "r²SCAN single point, 30 runs: from 8 s (18 atoms, 128 k-points) to 22 s (36 atoms, 64 k-points) on 16 vCPUs, summing to 8.2 min.", "r²SCAN DFPT permittivity and Born charges with their ground state (9 atoms, 5×5×5 k-mesh, further k-points of its own for the field's response): 10 s on 4 vCPUs (AMD EPYC).", "phonopy, phonon spectrum and thermal properties from given force constants (9 atoms): 3 s on 4 vCPUs (AMD EPYC).", "phonopy, phonon density of states from given force constants (9 atoms): 3 s on 4 vCPUs (AMD EPYC).", "phonopy, phonon dispersion from given force constants (9 atoms): 2 s on 4 vCPUs (AMD EPYC).", "Together these used 2.3 vCPU-hours."]}}